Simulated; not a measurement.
{"formula": "BaCa2LaPt", "space_group": "P4/mmm", "property": "plasma frequency and Fermi velocity", "method": {"name": "r²SCAN", "program": "The DFT code and BoltzTraP2 26.3.1", "known_error": "In our tests on 28 metals, its plasma frequencies missed the measured ones by 13% in the median and were mostly too high, most of all in the magnets Fe and FeSn, at 1.7 and 2.6 times the measured."}, "notes": ["BoltzTraP2 interpolated the bands from 270 irreducible k-points. The sums over the Fermi surface are at 300 K, without spin–orbit coupling. The plasma frequency is Drude's, unscreened. All electrons are taken to have one mean free path λ, which isn't calculated. Correlations that make electrons heavier are left out."], "structure": {"cell": {"a": 5.882, "c": 5.633}, "sites": [["Ba", "1a", 0, 0, 0], ["Ca", "2e", 0, 0.5, 0.5], ["La", "1c", 0.5, 0.5, 0], ["Pt", "1d", 0.5, 0.5, 0.5]], "relaxed_in": "r²SCAN", "starting_structure": "a calculated one from the Alexandria database"}, "values": {"plasma_frequency_eV": 2.47, "rms_fermi_velocity_1e5_m_per_s": 3.51, "resistivity_times_mean_free_path_1e-16_ohm_m2": 30.0, "lowest_plasma_frequency_eV": 2.27, "highest_plasma_frequency_eV": 2.82, "resistivity_times_mean_free_path_along_best_axis_1e-16_ohm_m2": 23.1, "resistivity_times_mean_free_path_along_worst_axis_1e-16_ohm_m2": 35.2}, "ground_state": {"method": "r²SCAN", "program": "dft", "energy_above_hull_meV_per_atom": 34, "magnetic_order": "none"}, "notes_on_the_results": {"notes": ["The plasma frequency is 2.27 eV in the ab plane and 2.82 along c, with a root mean square of 2.47. On their own k-mesh, these sums have 0.74 states per eV and atom at the Fermi level.", "The resistivity times λ is 35.2 × 10⁻¹⁶ Ω m² in the ab plane and 23.1 along c, with a harmonic mean of 30.0."]}, "run_times": {"this_property": ["r²SCAN single point with band energies, 2 runs (5 atoms, 250 k-points): 16 s (bands at 115 k-points) and 17 s (bands at 48 k-points) on 4 vCPUs (AMD EPYC).", "r²SCAN single point with band energies, 3 runs (5 atoms, 250 k-points): from 8 s (bands at 270 k-points) to 10 s (bands at 320 k-points) on 16 vCPUs (AMD EPYC), summing to 26 s.", "BoltzTraP2, band interpolation and Boltzmann transport, 3 runs (5 atoms, 4 bands): from 3 s (48 irreducible k-points) to 3 s (270 irreducible k-points) on 4 vCPUs (AMD EPYC), summing to 9 s.", "Together these used 9.7 vCPU-minutes."]}}